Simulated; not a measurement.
{"formula": "Li2WO3(TeO3)", "space_group": "P2_1/c", "property": "lattice thermal conductivity", "of": {"temperature_K": 600}, "method": {"name": "the phonons' Boltzmann equation with three-phonon, four-phonon and isotope scattering, and wave-like tunnelling between branches, on forces from r²SCAN", "program": "The DFT code, phono3py 4.13 and FourPhonon 1.3, with our own scripts for the force constants", "known_error": "In our tests near 300 K, some in PBEsol, crystals that were too anharmonic for this method or had imaginary modes came out at 0.3 to 4 times the measured value."}, "notes": ["Wavevectors q are in the reciprocal axes of the conventional cell.", "The values leave out spin–orbit coupling.", "The remaining notes are on the crystal's structure and ground state.", "In a wide-gap oxide of Ti, V, Nb, Ta, Mo or W, the gap in r²SCAN is typically 0 to 15% below the measured edge of absorption, by our tests.", "With spin–orbit coupling a gap in r²SCAN is usually too narrow, so it needn't be nearer the real one than the gap without."], "caution": "Some of these results are doubtful; see the notes after them.", "values": {"conductivity_W_per_m_K": null}, "structure": {"cell": {"a": 5.39, "b": 12.977, "c": 8.507, "beta": 124.83}, "sites": [["Li", "4e", 0.0423, 0.0674, 0.2391], ["Li", "4e", 0.262, 0.1449, 0.0192], ["W", "4e", 0.4756, 0.0926, 0.7567], ["Te", "4e", 0.1805, 0.7041, 0.932], ["O", "4e", 0.1582, 0.0564, 0.7629], ["O", "4e", 0.1928, 0.6924, 0.7092], ["O", "4e", 0.2214, 0.2486, 0.6917], ["O", "4e", 0.3058, 0.0211, 0.1622], ["O", "4e", 0.314, 0.0928, 0.5087], ["O", "4e", 0.3299, 0.6569, 0.4678]], "relaxed_in": "r²SCAN", "starting_structure": "a measured one from the Crystallography Open Database"}, "ground_state": {"method": "r²SCAN", "program": "dft", "energy_above_hull_meV_per_atom": 0, "magnetic_order": "none"}, "notes_on_the_results": {"notes": ["The conductivity isn't settled, since at 600 K the calculated widths of its phonons are on average 11.0% of their frequencies, and we trust this perturbation theory only up to 8%. Without four-phonon scattering, whose calculated rates are unsure once they are so high, the mean width would be 7.1%. The fitted force constants give no imaginary phonon.", "The solution itself came to 1.36 W/(m K), as a mean over directions. That and the figures below may be far off, and count as no values. In our tests, crystals that were too anharmonic mostly came out at 0.4 to 0.9 times their measured conductivities, but CuI at 4 times. The force constants were fitted to the forces in 70 randomly displaced supercells, with Born charges found by perturbation theory with r²SCAN.", "By direction, the solution came to 1.60 W/(m K) along a, 1.24 along b and 1.35 along c, and its principal values are 1.22, 1.24 and 1.60. The lowest lies along the normal to a and b.", "The heat capacity is 3.11 MJ/(m³ K). In displacements as large as classical thermal motion's, the cubic forces are 21% of the harmonic ones. The strongest bonds set that figure, which says little of a loosely held atom. Over all the modes, most of which carry little heat, the phonons' widths are on average 11.0% of their frequencies, and would be 7.1% without four-phonon scattering. Four-phonon collisions make 17% of the scattering of those that carry the heat.", "Half of the heat is carried by phonons below 44 cm⁻¹, and nine tenths below 164, in a spectrum that reaches 955 and whose widest gap runs from 733 to 788. Half is carried by free paths of over 8.5 nm, in modes that hold 0.52% of the heat capacity. Half is carried by phonons that are faster than 2.3 km/s, and half by those that live longer than 3.6 ps. These medians follow whichever modes still carry the heat, so more scattering can raise them.", "By frequency, in steps of 50 cm⁻¹ from zero, the shares of the heat are 63, 22, 4, 2, 1, 1, 1, 1 and 1%, with 5% above 450. By branch, counted from the lowest at each wavevector, the first 6 carry 24, 24, 18, 4, 8 and 2%, and the other 114 together 20%.", "These are the 8 modes with the largest shares of the heat on this mesh of 105 wavevectors, each with its number of equivalent wavevectors, its frequency, speed and lifetime, and their joint share: branch 2 at q = (0, 1/3, 0), ×2, 23 cm⁻¹, 2.6 km/s, 17 ps, 4.9%; branch 3 at q = (1/7, 0, −1/5), ×2, 44 cm⁻¹, 4.3 km/s, 5.0 ps, 3.8%; branch 2 at q = (1/7, 1/3, −1/5), ×4, 33 cm⁻¹, 2.5 km/s, 6.8 ps, 3.1%; branch 2 at q = (0, 0, 1/5), ×2, 25 cm⁻¹, 2.5 km/s, 11 ps, 3.0%; branch 3 at q = (0, 1/3, 0), ×2, 29 cm⁻¹, 3.1 km/s, 7.2 ps, 3.0%; branch 1 at q = (1/7, 1/3, −1/5), ×4, 28 cm⁻¹, 2.4 km/s, 6.9 ps, 2.8%; branch 1 at q = (0, 1/3, 0), ×2, 21 cm⁻¹, 2.4 km/s, 12 ps, 2.8%; branch 1 at q = (0, 1/3, 1/5), ×4, 22 cm⁻¹, 1.9 km/s, 10 ps, 2.7%. The modes nearest Γ also stand for the longer waves that the mesh misses, so their shares, and those of the lowest frequencies, depend on the mesh. The four-phonon rates are sampled at random, so the lifetime and share of a mode that is scattered mostly that way can be far off.", "It would be 12% higher without four-phonon scattering, the same with one isotope of each element, and the same by relaxation times, which treat every collision as resisting the flow. Tunnelling between modes gives 47% of it, or 0.64 W/(m K), which is left out of the shares of the heat above. Our own correction for the longest sound waves, which phono3py's mesh samples poorly, gives 11% of the conductivity. In grains of 100 nm, whose walls scatter every phonon, it is 1.26 W/(m K), or 93% as much. That includes 0.64 W/(m K) of tunnelling, which was calculated again with the walls' scattering added to the modes' widths. Of the heat in those grains, tunnelling aside, half is carried below 45 cm⁻¹ and nine tenths below 197, and the lowest three branches carry 62%. With tunnelling, the conductivity within such a grain is 1.51 W/(m K) along a, 1.14 along b and 1.25 along c. Tunnelling isn't calculated again for the mean values without four-phonon scattering and with one isotope of each element, but is held at 0.64 W/(m K).", "By the fitted force constants, the lowest optical mode at Γ is 52 cm⁻¹, moving the atoms mostly along a, with 41% of its kinetic energy on W, 37% on Te and 21% on O; and the lowest mode of the waves that double the cell, at q = (0, 1/2, 0), is 30 cm⁻¹, moving the atoms mostly along a, with 44% of its kinetic energy on W, 30% on Te and 23% on O. Under 40 cm⁻¹ the fit can be off by tens of cm⁻¹, and can hide a weak instability. A mode can be low because its atoms are heavy, so these shares needn't show which atom is held most loosely.", "At 600 K its phonons are strongly damped. Heat then also shifts their frequencies, which is left out, and can change the value by a third or more.", "A separate calculation of its harmonic spectrum, by frozen waves, found no imaginary mode at its own wavevectors.", "The remaining notes are on the crystal's structure and ground state.", "The ground state's band edges weren't searched for again with spin–orbit coupling, so its gap with that may be too wide."]}, "run_times": {"this_property": ["Drawing of randomly displaced supercells: 6 s on 4 vCPUs (AMD EPYC).", "r²SCAN single point, 74 runs: from 5 s (120 atoms, 2 k-points) to 87 s (200 atoms, 6 k-points) on 16 vCPUs, summing to 30 min.", "r²SCAN DFPT permittivity and Born charges with their ground state (40 atoms, 20 k-points, further k-points of its own for the field's response): 31 s on 16 vCPUs (AMD EPYC).", "phono3py and FourPhonon, phonon Boltzmann transport with three-phonon scattering and randomly sampled four-phonon processes, after a fit of force constants to given forces (40 atoms, 105 three-phonon q-points): 15 min on 16 vCPUs (AMD EPYC).", "Together these used 12 vCPU-hours."]}}